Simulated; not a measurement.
{"material": "amorphous Al₁O₁.₂₉N₀.₁₄ on GaSb", "family": "amorphous insulators on silicon, germanium and other cubic channels", "design": {"channel": "GaSb", "host": "Al", "guest": null, "share": 0.3, "nitrogen": 0.1}, "what": "one periodic stack of amorphous Al₁O₁.₂₉N₀.₁₄ and GaSb(001), with two interfaces", "formula": "Al78Ga48N12O111Sb40", "method": "A stack is periodic, with two abrupt interfaces on GaSb(001), and has no native oxide, interlayer, hydrogen or fixed charge. Both of the channel's faces end in Ga. The insulator has just enough extra anions to take the electrons of the faces' cut bonds. The insulator was melted and quenched between the faces by the learned potential PET-MAD, with every mass set to 25 u, under restraints that keep the channel whole, its back bonds free of anions, the anions apart and the film unpolarised. Then r²SCAN relaxed it for up to about eight steps at one k-point, with the channel's inner planes held, and lined up the two sides by the potentials at their atoms. The insulator's edges are medians over 6 cells of the glass alone, which PET-MAD quenched and r²SCAN relaxed. They are from PBE0 with 1/ε∞ of exact exchange, in one snapshot of PET-MAD's zero-point and 300 K vibrations. The channel's edges are HSE06's at r²SCAN's lattice, with the valence edge raised as spin–orbit coupling raises r²SCAN's. The code is our DFT code, but for the channel's lattice and spin–orbit shift and the glass's ε∞, which are VASP's.", "check_against_measurements": {"summary": "This method failed its check, against internal photoemission from one group on 12 channels and photoemission from seven groups on silicon. Between channels, a change in the insulator's conduction edge over the channel's valence edge was 0.68 eV off (root mean square), where 0.5 was allowed and predicting no change gives 0.70. A change of insulator was 0.69 eV off for electrons, against 0.64, and 0.87 for holes, against 0.92. Without silica, both were about twice as far off as predicting no change. Against internal photoemission, the conduction edges of insulators other than silica lay 0.5 eV too low on silicon, on average, and 0.5 eV too high on germanium. Barriers for holes were 0.7 eV too high on average, and Al₂O₃'s and HfO₂'s on silicon 0.9 to 2.3 eV too high. Nine of the alloy channels weren't compared, SiGe among them. The channel's gap, which the barrier for electrons subtracts, is unchecked, as are the density, the permittivity and the bonds.", "properties": {}}, "caveats": ["The potential feels no long-range field, and it sets where the ions near the interface end up, and so the interface's dipole. Melting eight pairs again in r²SCAN moved their mean barriers by up to 0.7 eV, and the standard errors leave that out.", "A stack has a gap if r²SCAN gives it over 0.3 eV at its one k-point. The others are averaged in, and the mean is unsound if they are the majority.", "By our own rule, a cell is partly crystallised if its cations' strongest Bragg peak is over half a perfect crystal's. Glassy ones have 0.15 to 0.4 of it, and some lie between.", "The hybrid's gaps of these glasses can miss those of real films by about 2 eV either way. Silica's is 9.9 eV against a measured 8.9 (Afanas'ev and Stesmans, 2000)."], "against_photoemission": "This very pair wasn't compared. In the check's Al₂O₃ on GaSb, the insulator's conduction edge over the channel's valence edge is within 0.1 eV of one group's measured value, and the barrier for holes is 1.14 eV above what follows from that group's gap of the insulator. Nitrogen moves the valence edge, and this design may miss by another amount.", "this_stack": {"electron_barrier_ev": 1.653, "hole_barrier_ev": 4.309, "r2scan_gap_at_one_k_point_ev": 1.059}, "mean_of_all_stacks": {"electron_barrier_ev": 2.209, "hole_barrier_ev": 3.754, "percent_with_a_gap": 100.0}, "partly_crystallised": false, "strongest_bragg_peak_of_the_cations": 0.147, "mean_atom_of_the_channel_faces": {"bonds_to_insulator_anions": 1.938, "bonds_to_insulator_cations": 0.25, "bonds_along_the_face": 0.0, "share_with_under_four_bonds": 0.062}, "largest_force_left_ev_angstrom": 0.048, "quench_ps": 13.8, "structure_from_learned_potential": {"lattice_angstrom": [[12.272, 0.0, 0.0], [0.0, 12.272, 0.0], [0.0, 0.0, 33.612]], "sites_fractional": [["Ga", 0.0004, 0.0349, 0.4604], ["Ga", 0.2905, 0.3017, 0.4693], ["Ga", 0.9973, 0.4686, 0.4613], ["Ga", 0.2689, 0.7536, 0.4526], ["Ga", 0.5106, 0.0451, 0.4546], ["Ga", 0.7218, 0.2121, 0.4561], ["Ga", 0.4791, 0.5052, 0.445], ["Ga", 0.7791, 0.7573, 0.4511], ["Sb", 0.1406, 0.3736, 0.4138], ["Sb", 0.3658, 0.146, 0.4127], ["Sb", 0.1196, 0.8819, 0.4177], ["Sb", 0.368, 0.633, 0.4007], ["Sb", 0.6292, 0.3777, 0.4129], ["Sb", 0.8696, 0.1258, 0.4079], ["Sb", 0.6271, 0.8827, 0.4145], ["Sb", 0.8851, 0.6104, 0.4092], ["Ga", 0.003, 0.2532, 0.3667], ["Ga", 0.2474, 0.0017, 0.3686], ["Ga", 0.0061, 0.7527, 0.3672], ["Ga", 0.2437, 0.4969, 0.3626], ["Ga", 0.5024, 0.2539, 0.3663], ["Ga", 0.7484, 0.9982, 0.3644], ["Ga", 0.5101, 0.759, 0.3642], ["Ga", 0.7484, 0.4976, 0.3647], ["Sb", 0.125, 0.125, 0.3195], ["Sb", 0.375, 0.375, 0.3195], ["Sb", 0.125, 0.625, 0.3195], ["Sb", 0.375, 0.875, 0.3195], ["Sb", 0.625, 0.125, 0.3195], ["Sb", 0.875, 0.375, 0.3195], ["Sb", 0.625, 0.625, 0.3195], ["Sb", 0.875, 0.875, 0.3195], ["Ga", 0.0, 0.0, 0.2738], ["Ga", 0.25, 0.25, 0.2738], ["Ga", 0.0, 0.5, 0.2738], ["Ga", 0.25, 0.75, 0.2738], ["Ga", 0.5, 0.0, 0.2738], ["Ga", 0.75, 0.25, 0.2738], ["Ga", 0.5, 0.5, 0.2738], ["Ga", 0.75, 0.75, 0.2738], ["Sb", 0.125, 0.375, 0.2282], ["Sb", 0.375, 0.125, 0.2282], ["Sb", 0.125, 0.875, 0.2282], ["Sb", 0.375, 0.625, 0.2282], ["Sb", 0.625, 0.375, 0.2282], ["Sb", 0.875, 0.125, 0.2282], ["Sb", 0.625, 0.875, 0.2282], ["Sb", 0.875, 0.625, 0.2282], ["Ga", 0.0, 0.25, 0.1826], ["Ga", 0.25, 0.0, 0.1826], ["Ga", 0.0, 0.75, 0.1826], ["Ga", 0.25, 0.5, 0.1826], ["Ga", 0.5, 0.25, 0.1826], ["Ga", 0.75, 0.0, 0.1826], ["Ga", 0.5, 0.75, 0.1826], ["Ga", 0.75, 0.5, 0.1826], ["Sb", 0.125, 0.125, 0.1369], ["Sb", 0.375, 0.375, 0.1369], ["Sb", 0.125, 0.625, 0.1369], ["Sb", 0.375, 0.875, 0.1369], ["Sb", 0.625, 0.125, 0.1369], ["Sb", 0.875, 0.375, 0.1369], ["Sb", 0.625, 0.625, 0.1369], ["Sb", 0.875, 0.875, 0.1369], ["Ga", 0.9967, 0.0006, 0.0869], ["Ga", 0.2493, 0.252, 0.0909], ["Ga", 0.9975, 0.5019, 0.0871], ["Ga", 0.2456, 0.7562, 0.0911], ["Ga", 0.5029, 0.9942, 0.0898], ["Ga", 0.7698, 0.2354, 0.0901], ["Ga", 0.5055, 0.4953, 0.0942], ["Ga", 0.7495, 0.7527, 0.0884], ["Sb", 0.1324, 0.3726, 0.0393], ["Sb", 0.3748, 0.1242, 0.0486], ["Sb", 0.1263, 0.8796, 0.042], ["Sb", 0.3822, 0.6269, 0.0525], ["Sb", 0.6387, 0.3679, 0.0543], ["Sb", 0.8789, 0.1209, 0.0315], ["Sb", 0.6311, 0.8833, 0.0388], ["Sb", 0.8658, 0.6239, 0.0405], ["Ga", 0.0412, 0.2297, 0.9866], ["Ga", 0.2411, 0.0254, 0.9981], ["Ga", 0.9899, 0.7619, 0.998], ["Ga", 0.3107, 0.4655, 0.0072], ["Ga", 0.5173, 0.2436, 0.0101], ["Ga", 0.6987, 0.0504, 0.9806], ["Ga", 0.5225, 0.7191, 0.0031], ["Ga", 0.724, 0.4932, 0.9992], ["Al", 0.1222, 0.5909, 0.6344], ["Al", 0.3129, 0.908, 0.5162], ["O", 0.3552, 0.8334, 0.8867], ["Al", 0.8463, 0.9776, 0.7334], ["Al", 0.3793, 0.6237, 0.6105], ["Al", 0.4593, 0.3133, 0.8936], ["Al", 0.4965, 0.472, 0.9642], ["O", 0.8918, 0.6995, 0.7209], ["O", 0.2261, 0.7711, 0.7652], ["Al", 0.1796, 0.8007, 0.6414], ["Al", 0.8917, 0.7609, 0.7725], ["O", 0.6505, 0.2325, 0.5733], ["O", 0.6028, 0.4341, 0.5371], ["O", 0.783, 0.8465, 0.5529], ["Al", 0.233, 0.2065, 0.7067], ["Al", 0.1216, 0.6251, 0.9271], ["O", 0.9081, 0.8629, 0.9724], ["O", 0.4514, 0.4023, 0.8523], ["O", 0.0863, 0.6676, 0.8758], ["Al", 0.0815, 0.2354, 0.508], ["Al", 0.5498, 0.5159, 0.8727], ["O", 0.7625, 0.9189, 0.8476], ["Al", 0.3009, 0.0229, 0.6005], ["N", 0.3302, 0.7662, 0.5014], ["Al", 0.7706, 0.3441, 0.6897], ["Al", 0.3028, 0.4048, 0.7664], ["N", 0.578, 0.7985, 0.7077], ["O", 0.0945, 0.073, 0.8284], ["Al", 0.2269, 0.751, 0.8714], ["Al", 0.586, 0.075, 0.7528], ["O", 0.7756, 0.2298, 0.5111], ["O", 0.9165, 0.8015, 0.4873], ["O", 0.9216, 0.0207, 0.5062], ["O", 0.4365, 0.9671, 0.4943], ["O", 0.5136, 0.9897, 0.9151], ["Al", 0.4448, 0.7609, 0.8539], ["O", 0.0305, 0.7007, 0.781], ["Al", 0.031, 0.1456, 0.5959], ["Al", 0.7002, 0.1926, 0.6216], ["Al", 0.7349, 0.5676, 0.8026], ["O", 0.8136, 0.7004, 0.8125], ["N", 0.1692, 0.4612, 0.6593], ["Al", 0.2062, 0.0046, 0.8492], ["O", 0.7875, 0.2536, 0.7276], ["O", 0.7518, 0.6782, 0.4996], ["Al", 0.0183, 0.0105, 0.7939], ["Al", 0.0182, 0.5355, 0.8724], ["Al", 0.6739, 0.533, 0.7041], ["N", 0.6044, 0.1778, 0.9665], ["Al", 0.881, 0.3046, 0.5317], ["Al", 0.6893, 0.7412, 0.5436], ["N", 0.2967, 0.0949, 0.7323], ["O", 0.6658, 0.5963, 0.8937], ["O", 0.3207, 0.2592, 0.668], ["O", 0.7986, 0.8773, 0.7654], ["O", 0.9801, 0.3476, 0.4964], ["Al", 0.6562, 0.3045, 0.9277], ["O", 0.3412, 0.9663, 0.9662], ["Al", 0.5237, 0.5614, 0.7737], ["Al", 0.9409, 0.7832, 0.6806], ["Al", 0.8941, 0.8989, 0.5269], ["O", 0.1716, 0.8588, 0.8418], ["O", 0.0545, 0.6585, 0.9686], ["O", 0.4403, 0.676, 0.7621], ["O", 0.3801, 0.9425, 0.5643], ["O", 0.5792, 0.8056, 0.8778], ["O", 0.9854, 0.2132, 0.5514], ["O", 0.2302, 0.5397, 0.7762], ["Al", 0.411, 0.8932, 0.9312], ["N", 0.4755, 0.7588, 0.9518], ["O", 0.6053, 0.0199, 0.5557], ["O", 0.4493, 0.8401, 0.8087], ["N", 0.0406, 0.7231, 0.643], ["O", 0.5882, 0.5674, 0.8219], ["O", 0.3664, 0.0437, 0.6495], ["O", 0.5817, 0.9347, 0.7696], ["Al", 0.1181, 0.3854, 0.6153], ["O", 0.1119, 0.4877, 0.9105], ["Al", 0.6252, 0.9252, 0.6883], ["O", 0.7641, 0.3044, 0.8913], ["Al", 0.5067, 0.9295, 0.5382], ["Al", 0.3096, 0.6658, 0.7844], ["N", 0.4444, 0.443, 0.7643], ["O", 0.2057, 0.3396, 0.7315], ["O", 0.8647, 0.8415, 0.6387], ["O", 0.1677, 0.1427, 0.969], ["O", 0.8605, 0.7674, 0.8936], ["O", 0.1503, 0.0759, 0.5838], ["O", 0.9601, 0.9161, 0.7044], ["O", 0.9791, 0.5623, 0.5066], ["Al", 0.9046, 0.4174, 0.8179], ["Al", 0.4912, 0.8171, 0.7523], ["O", 0.6144, 0.3021, 0.8107], ["O", 0.4298, 0.3479, 0.5522], ["O", 0.9812, 0.3127, 0.9427], ["O", 0.8478, 0.2798, 0.8096], ["O", 0.4545, 0.7312, 0.6257], ["O", 0.0282, 0.5013, 0.8197], ["O", 0.9217, 0.6668, 0.5653], ["O", 0.7995, 0.264, 0.6472], ["Al", 0.4668, 0.9852, 0.8139], ["Al", 0.1095, 0.8163, 0.7966], ["O", 0.541, 0.0433, 0.7044], ["O", 0.6309, 0.3988, 0.6894], ["O", 0.3952, 0.4141, 0.4785], ["Al", 0.4801, 0.3452, 0.804], ["O", 0.4339, 0.372, 0.9952], ["O", 0.6594, 0.5752, 0.7532], ["O", 0.0455, 0.2675, 0.6232], ["Al", 0.5915, 0.7089, 0.9176], ["O", 0.6139, 0.8905, 0.6367], ["O", 0.3764, 0.8929, 0.7274], ["O", 0.8124, 0.4912, 0.6938], ["O", 0.0426, 0.5224, 0.7313], ["O", 0.8932, 0.5406, 0.9059], ["O", 0.3394, 0.2802, 0.7943], ["N", 0.612, 0.1298, 0.4802], ["Al", 0.0872, 0.5683, 0.7791], ["O", 0.4096, 0.588, 0.559], ["N", 0.5479, 0.4132, 0.9194], ["Al", 0.7024, 0.4956, 0.5678], ["Al", 0.3398, 0.1399, 0.782], ["Al", 0.941, 0.7752, 0.6], ["O", 0.5699, 0.2167, 0.891], ["O", 0.5899, 0.5705, 0.9842], ["O", 0.698, 0.6325, 0.5749], ["O", 0.7218, 0.7301, 0.9445], ["O", 0.8437, 0.4336, 0.5573], ["O", 0.0853, 0.1519, 0.4674], ["Al", 0.5553, 0.3422, 0.5788], ["Al", 0.4286, 0.1826, 0.6353], ["Al", 0.5073, 0.1284, 0.9259], ["O", 0.3164, 0.6832, 0.836], ["O", 0.7253, 0.9611, 0.929], ["Al", 0.0774, 0.348, 0.9047], ["Al", 0.8659, 0.3894, 0.9166], ["Al", 0.2336, 0.8989, 0.7369], ["O", 0.5694, 0.1253, 0.632], ["O", 0.5891, 0.006, 0.84], ["Al", 0.0664, 0.0051, 0.6818], ["N", 0.2214, 0.2746, 0.5176], ["O", 0.7733, 0.4607, 0.837], ["Al", 0.6955, 0.9553, 0.8031], ["O", 0.105, 0.1437, 0.6928], ["O", 0.3558, 0.1593, 0.5887], ["O", 0.9946, 0.8786, 0.5677], ["O", 0.366, 0.5358, 0.9584], ["O", 0.482, 0.1153, 0.783], ["Al", 0.8942, 0.679, 0.5118], ["Al", 0.8098, 0.8449, 0.9379], ["O", 0.5975, 0.5931, 0.6662], ["O", 0.2452, 0.6917, 0.9208], ["Al", 0.7271, 0.3202, 0.8399], ["O", 0.2488, 0.3591, 0.5976], ["Al", 0.6607, 0.1466, 0.5303], ["O", 0.8577, 0.5092, 0.7748], ["O", 0.503, 0.5863, 0.4919], ["O", 0.0577, 0.5043, 0.5939], ["O", 0.7604, 0.4005, 0.9559], ["O", 0.1839, 0.2677, 0.897], ["O", 0.1731, 0.8972, 0.6845], ["Al", 0.1229, 0.9427, 0.5642], ["Al", 0.6221, 0.0054, 0.608], ["Al", 0.8564, 0.8141, 0.8451], ["O", 0.1123, 0.9361, 0.7636], ["Al", 0.3947, 0.0196, 0.7013], ["O", 0.2071, 0.8955, 0.6045], ["Al", 0.6327, 0.9415, 0.8846], ["O", 0.2382, 0.0368, 0.8966], ["Al", 0.822, 0.1901, 0.77], ["Al", 0.5543, 0.7331, 0.6609], ["O", 0.326, 0.0339, 0.8186], ["Al", 0.4631, 0.47, 0.5245], ["O", 0.4647, 0.6317, 0.8886], ["Al", 0.9567, 0.5266, 0.5583], ["O", 0.4826, 0.3196, 0.6278], ["O", 0.4066, 0.5042, 0.6406], ["Al", 0.9857, 0.2146, 0.6683], ["O", 0.1793, 0.9433, 0.5181], ["Al", 0.9009, 0.5498, 0.728], ["Al", 0.2412, 0.1588, 0.9207], ["O", 0.241, 0.6704, 0.6245], ["Al", 0.3089, 0.2745, 0.5604], ["O", 0.6412, 0.432, 0.609], ["O", 0.9849, 0.3322, 0.6964], ["Al", 0.1003, 0.4115, 0.7047], ["N", 0.9697, 0.0692, 0.6422], ["O", 0.7573, 0.0591, 0.6114], ["O", 0.7195, 0.0834, 0.7736], ["O", 0.3838, 0.2077, 0.9216], ["Al", 0.316, 0.3913, 0.644], ["Al", 0.8424, 0.9878, 0.6448], ["O", 0.5517, 0.7901, 0.5347], ["O", 0.761, 0.9894, 0.6909], ["Al", 0.5489, 0.4525, 0.6489], ["Al", 0.7937, 0.6413, 0.909], ["Al", 0.3782, 0.6573, 0.9314], ["Al", 0.4442, 0.6898, 0.5214], ["O", 0.965, 0.3825, 0.871], ["O", 0.922, 0.0779, 0.7622], ["O", 0.9632, 0.8698, 0.8114]]}, "structure_after_r2scan": {"lattice_angstrom": [[12.272, 0.0, 0.0], [0.0, 12.272, 0.0], [0.0, 0.0, 33.612]], "sites_fractional": [["Ga", 0.9967, 0.0285, 0.4623], ["Ga", 0.2809, 0.2988, 0.4696], ["Ga", 0.9872, 0.4669, 0.462], ["Ga", 0.2628, 0.7487, 0.4526], ["Ga", 0.5047, 0.0362, 0.455], ["Ga", 0.7134, 0.2063, 0.4576], ["Ga", 0.4738, 0.5001, 0.4457], ["Ga", 0.772, 0.753, 0.4521], ["Sb", 0.1344, 0.3742, 0.4151], ["Sb", 0.3631, 0.1439, 0.414], ["Sb", 0.1176, 0.8807, 0.4184], ["Sb", 0.3657, 0.6295, 0.401], ["Sb", 0.6262, 0.3747, 0.4147], ["Sb", 0.865, 0.1224, 0.4101], ["Sb", 0.6247, 0.8801, 0.4151], ["Sb", 0.8796, 0.6089, 0.4098], ["Ga", 0.9991, 0.2502, 0.3676], ["Ga", 0.247, 0.001, 0.3686], ["Ga", 0.005, 0.7513, 0.3675], ["Ga", 0.2402, 0.4939, 0.3626], ["Ga", 0.4998, 0.2515, 0.3668], ["Ga", 0.747, 0.9969, 0.3644], ["Ga", 0.5079, 0.7568, 0.3643], ["Ga", 0.7446, 0.494, 0.3648], ["Sb", 0.125, 0.125, 0.3195], ["Sb", 0.375, 0.375, 0.3195], ["Sb", 0.125, 0.625, 0.3195], ["Sb", 0.375, 0.875, 0.3195], ["Sb", 0.625, 0.125, 0.3195], ["Sb", 0.875, 0.375, 0.3195], ["Sb", 0.625, 0.625, 0.3195], ["Sb", 0.875, 0.875, 0.3195], ["Ga", 0.0, 0.0, 0.2738], ["Ga", 0.25, 0.25, 0.2738], ["Ga", 0.0, 0.5, 0.2738], ["Ga", 0.25, 0.75, 0.2738], ["Ga", 0.5, 0.0, 0.2738], ["Ga", 0.75, 0.25, 0.2738], ["Ga", 0.5, 0.5, 0.2738], ["Ga", 0.75, 0.75, 0.2738], ["Sb", 0.125, 0.375, 0.2282], ["Sb", 0.375, 0.125, 0.2282], ["Sb", 0.125, 0.875, 0.2282], ["Sb", 0.375, 0.625, 0.2282], ["Sb", 0.625, 0.375, 0.2282], ["Sb", 0.875, 0.125, 0.2282], ["Sb", 0.625, 0.875, 0.2282], ["Sb", 0.875, 0.625, 0.2282], ["Ga", 0.0, 0.25, 0.1826], ["Ga", 0.25, 0.0, 0.1826], ["Ga", 0.0, 0.75, 0.1826], ["Ga", 0.25, 0.5, 0.1826], ["Ga", 0.5, 0.25, 0.1826], ["Ga", 0.75, 0.0, 0.1826], ["Ga", 0.5, 0.75, 0.1826], ["Ga", 0.75, 0.5, 0.1826], ["Sb", 0.125, 0.125, 0.1369], ["Sb", 0.375, 0.375, 0.1369], ["Sb", 0.125, 0.625, 0.1369], ["Sb", 0.375, 0.875, 0.1369], ["Sb", 0.625, 0.125, 0.1369], ["Sb", 0.875, 0.375, 0.1369], ["Sb", 0.625, 0.625, 0.1369], ["Sb", 0.875, 0.875, 0.1369], ["Ga", 0.9964, 0.9994, 0.0872], ["Ga", 0.2485, 0.2522, 0.0914], ["Ga", 0.9976, 0.501, 0.0875], ["Ga", 0.2445, 0.757, 0.0918], ["Ga", 0.5032, 0.9931, 0.0902], ["Ga", 0.7711, 0.2344, 0.0904], ["Ga", 0.5053, 0.4957, 0.0951], ["Ga", 0.7506, 0.7516, 0.0887], ["Sb", 0.13, 0.3707, 0.0396], ["Sb", 0.3725, 0.1218, 0.0495], ["Sb", 0.1243, 0.8771, 0.0423], ["Sb", 0.3798, 0.6256, 0.0536], ["Sb", 0.6371, 0.3661, 0.0554], ["Sb", 0.8765, 0.1178, 0.0314], ["Sb", 0.6299, 0.8813, 0.0388], ["Sb", 0.8644, 0.6202, 0.041], ["Ga", 0.0377, 0.2261, 0.9882], ["Ga", 0.2388, 0.0224, 0.9995], ["Ga", 0.9875, 0.7583, 0.9993], ["Ga", 0.3084, 0.4635, 0.0095], ["Ga", 0.5157, 0.2405, 0.0121], ["Ga", 0.6964, 0.0458, 0.9819], ["Ga", 0.5216, 0.7154, 0.005], ["Ga", 0.7218, 0.4897, 0.0004], ["Al", 0.1125, 0.5839, 0.6353], ["Al", 0.3023, 0.9021, 0.5165], ["O", 0.3524, 0.8288, 0.8888], ["Al", 0.8394, 0.9711, 0.7351], ["Al", 0.3699, 0.6201, 0.6113], ["Al", 0.455, 0.3085, 0.8967], ["Al", 0.4939, 0.4682, 0.9668], ["O", 0.8839, 0.6906, 0.7219], ["O", 0.2181, 0.7566, 0.7674], ["Al", 0.1698, 0.7926, 0.6415], ["Al", 0.8838, 0.7521, 0.7732], ["O", 0.6345, 0.2257, 0.5745], ["O", 0.5926, 0.4287, 0.5381], ["O", 0.7727, 0.8414, 0.5538], ["Al", 0.2293, 0.2021, 0.7088], ["Al", 0.1177, 0.6199, 0.9281], ["O", 0.9062, 0.8599, 0.9737], ["O", 0.4478, 0.3985, 0.8556], ["O", 0.0829, 0.662, 0.8767], ["Al", 0.0714, 0.2345, 0.5086], ["Al", 0.5463, 0.5107, 0.8755], ["O", 0.758, 0.9117, 0.849], ["Al", 0.2906, 0.016, 0.6016], ["N", 0.3205, 0.7601, 0.5021], ["Al", 0.7516, 0.3379, 0.6913], ["Al", 0.2972, 0.3984, 0.7689], ["N", 0.5672, 0.7925, 0.7093], ["O", 0.0918, 0.0676, 0.8283], ["Al", 0.2244, 0.7466, 0.8733], ["Al", 0.5803, 0.0686, 0.7547], ["O", 0.7652, 0.2236, 0.5135], ["O", 0.9063, 0.7965, 0.4889], ["O", 0.9184, 0.016, 0.5086], ["O", 0.4259, 0.9617, 0.495], ["O", 0.5116, 0.9845, 0.9168], ["Al", 0.4416, 0.7565, 0.8559], ["O", 0.0222, 0.6946, 0.7825], ["Al", 0.0204, 0.1413, 0.5972], ["Al", 0.683, 0.1865, 0.6227], ["Al", 0.7301, 0.561, 0.8046], ["O", 0.8082, 0.6941, 0.8142], ["N", 0.1618, 0.456, 0.6603], ["Al", 0.2011, 0.0001, 0.8507], ["O", 0.7766, 0.2492, 0.7292], ["O", 0.7419, 0.6733, 0.5005], ["Al", 0.0149, 0.0041, 0.7943], ["Al", 0.0129, 0.5301, 0.8739], ["Al", 0.6642, 0.5315, 0.7055], ["N", 0.6024, 0.1727, 0.9684], ["Al", 0.8704, 0.3009, 0.5328], ["Al", 0.6788, 0.7361, 0.5443], ["N", 0.2988, 0.098, 0.7348], ["O", 0.6618, 0.5911, 0.8964], ["O", 0.3093, 0.2534, 0.6683], ["O", 0.7941, 0.8701, 0.7672], ["O", 0.968, 0.3441, 0.497], ["Al", 0.6528, 0.2979, 0.93], ["O", 0.3404, 0.9648, 0.9676], ["Al", 0.5192, 0.5577, 0.7765], ["Al", 0.932, 0.7763, 0.6817], ["Al", 0.8845, 0.8941, 0.5281], ["O", 0.1685, 0.8533, 0.8434], ["O", 0.051, 0.6547, 0.9695], ["O", 0.4347, 0.6714, 0.7651], ["O", 0.3691, 0.9367, 0.5651], ["O", 0.5757, 0.8006, 0.8798], ["O", 0.9761, 0.2135, 0.5535], ["O", 0.2226, 0.5312, 0.7791], ["Al", 0.4091, 0.8886, 0.9332], ["N", 0.4724, 0.7547, 0.9537], ["O", 0.5938, 0.0133, 0.5574], ["O", 0.4455, 0.8369, 0.8111], ["N", 0.0306, 0.7162, 0.644], ["O", 0.5852, 0.5616, 0.8244], ["O", 0.3541, 0.0368, 0.6513], ["O", 0.5785, 0.9282, 0.7708], ["Al", 0.1104, 0.379, 0.6167], ["O", 0.1072, 0.4826, 0.9119], ["Al", 0.6166, 0.9195, 0.6909], ["O", 0.7599, 0.297, 0.893], ["Al", 0.4954, 0.9243, 0.5388], ["Al", 0.3048, 0.6543, 0.7871], ["N", 0.4372, 0.4411, 0.7684], ["O", 0.2021, 0.335, 0.7337], ["O", 0.8559, 0.8371, 0.6403], ["O", 0.1634, 0.1395, 0.9709], ["O", 0.8571, 0.7623, 0.8952], ["O", 0.1382, 0.0704, 0.5848], ["O", 0.9527, 0.9081, 0.7061], ["O", 0.9684, 0.5573, 0.5083], ["Al", 0.8995, 0.4107, 0.8196], ["Al", 0.484, 0.8121, 0.7544], ["O", 0.6082, 0.2972, 0.813], ["O", 0.4189, 0.3431, 0.553], ["O", 0.9773, 0.3078, 0.9442], ["O", 0.8424, 0.2731, 0.811], ["O", 0.4426, 0.7284, 0.6276], ["O", 0.0214, 0.4961, 0.8212], ["O", 0.9113, 0.6609, 0.567], ["O", 0.7745, 0.2635, 0.6482], ["Al", 0.4621, 0.9816, 0.8168], ["Al", 0.1021, 0.8086, 0.7992], ["O", 0.5327, 0.0369, 0.7067], ["O", 0.6151, 0.3983, 0.6919], ["O", 0.3884, 0.409, 0.4789], ["Al", 0.4743, 0.3424, 0.8072], ["O", 0.4308, 0.3698, 0.9983], ["O", 0.6537, 0.571, 0.7552], ["O", 0.0408, 0.2597, 0.626], ["Al", 0.5879, 0.7046, 0.9196], ["O", 0.6046, 0.8832, 0.6391], ["O", 0.366, 0.8873, 0.7298], ["O", 0.8011, 0.4827, 0.6958], ["O", 0.0356, 0.5156, 0.7329], ["O", 0.8886, 0.5353, 0.9075], ["O", 0.3352, 0.2761, 0.7978], ["N", 0.6043, 0.1219, 0.4814], ["Al", 0.08, 0.5625, 0.7804], ["O", 0.3998, 0.5834, 0.5601], ["N", 0.5452, 0.4076, 0.9223], ["Al", 0.6913, 0.491, 0.5688], ["Al", 0.3371, 0.1363, 0.7847], ["Al", 0.93, 0.7697, 0.6012], ["O", 0.5645, 0.2117, 0.8933], ["O", 0.5871, 0.5676, 0.9865], ["O", 0.6868, 0.6278, 0.576], ["O", 0.7187, 0.7266, 0.9464], ["O", 0.8325, 0.4294, 0.5588], ["O", 0.0769, 0.1485, 0.469], ["Al", 0.5432, 0.3384, 0.5797], ["Al", 0.4153, 0.1763, 0.6363], ["Al", 0.5035, 0.1228, 0.9283], ["O", 0.3136, 0.6779, 0.8382], ["O", 0.7227, 0.9568, 0.9306], ["Al", 0.0732, 0.3429, 0.9062], ["Al", 0.8616, 0.3832, 0.9182], ["Al", 0.224, 0.8775, 0.7374], ["O", 0.5547, 0.1172, 0.6333], ["O", 0.5861, 0.0005, 0.8419], ["Al", 0.0593, 0.9953, 0.6835], ["N", 0.2113, 0.2734, 0.5182], ["O", 0.7689, 0.4541, 0.8391], ["Al", 0.6909, 0.9487, 0.8048], ["O", 0.104, 0.1307, 0.6955], ["O", 0.3436, 0.153, 0.5897], ["O", 0.9841, 0.8725, 0.5693], ["O", 0.364, 0.5324, 0.9605], ["O", 0.479, 0.1092, 0.786], ["Al", 0.8838, 0.6738, 0.5133], ["Al", 0.8075, 0.8408, 0.9395], ["O", 0.5908, 0.5919, 0.6669], ["O", 0.2416, 0.6863, 0.9222], ["Al", 0.7218, 0.314, 0.8418], ["O", 0.24, 0.353, 0.5985], ["Al", 0.6497, 0.1408, 0.5316], ["O", 0.8515, 0.5024, 0.7765], ["O", 0.4941, 0.5811, 0.4931], ["O", 0.0477, 0.4971, 0.5952], ["O", 0.7573, 0.3942, 0.9575], ["O", 0.1806, 0.2636, 0.8987], ["O", 0.1642, 0.884, 0.686], ["Al", 0.1114, 0.9379, 0.565], ["Al", 0.6099, 0.9975, 0.6096], ["Al", 0.8532, 0.8083, 0.8465], ["O", 0.109, 0.926, 0.7649], ["Al", 0.3853, 0.0147, 0.7034], ["O", 0.1951, 0.8908, 0.6059], ["Al", 0.6305, 0.9362, 0.8863], ["O", 0.2278, 0.032, 0.8987], ["Al", 0.8159, 0.1845, 0.771], ["Al", 0.5462, 0.7327, 0.6612], ["O", 0.3228, 0.0311, 0.8219], ["Al", 0.4534, 0.4644, 0.5248], ["O", 0.4616, 0.6273, 0.8907], ["Al", 0.9467, 0.5213, 0.5596], ["O", 0.4682, 0.3155, 0.629], ["O", 0.3977, 0.5017, 0.6419], ["Al", 0.9911, 0.2044, 0.6718], ["O", 0.1687, 0.937, 0.5191], ["Al", 0.893, 0.5399, 0.7293], ["Al", 0.2363, 0.1542, 0.9225], ["O", 0.231, 0.6642, 0.6252], ["Al", 0.2984, 0.2689, 0.5609], ["O", 0.6279, 0.4286, 0.61], ["O", 0.9859, 0.3208, 0.6999], ["Al", 0.0971, 0.4063, 0.7064], ["N", 0.9616, 0.0645, 0.645], ["O", 0.7443, 0.0536, 0.6138], ["O", 0.7154, 0.0763, 0.7748], ["O", 0.3792, 0.2018, 0.9243], ["Al", 0.3115, 0.3844, 0.6438], ["Al", 0.8328, 0.9839, 0.6464], ["O", 0.5412, 0.7851, 0.536], ["O", 0.7533, 0.9822, 0.6929], ["Al", 0.5387, 0.4518, 0.65], ["Al", 0.79, 0.6367, 0.911], ["Al", 0.3746, 0.6532, 0.9334], ["Al", 0.4346, 0.6842, 0.5221], ["O", 0.9604, 0.3766, 0.8727], ["O", 0.9173, 0.0717, 0.7628], ["O", 0.9598, 0.8655, 0.8135]]}, "definitions": "The barrier for holes is the channel's valence edge less the insulator's, and that for electrons is the insulator's conduction edge less the channel's. By our own rule, the glass's valence edge passes over one filled level for every 20 anions, which in oxides usually puts it 0.2 to 0.7 eV under the highest, and with nitrogen can put it further. Its conduction edge passes over up to as many empty levels that are spread over fewer than ten atoms.", "run_times": ["r²SCAN and HSE06 on the channel's crystal in our DFT code (8 atoms): 64 s on 16 vCPUs (AMD EPYC).", "melt, quench and vibrations of the glass with PET-MAD, 6 runs (124 atoms): 1,336 to 3,092 s each on 4 vCPUs (AMD EPYC, Intel Xeon).", "r²SCAN relaxation of the glass in our DFT code, 6 runs (124 atoms): 96 to 401 s each on 16 vCPUs (AMD EPYC, Intel Xeon).", "levels of the glass in our DFT code, once with HSE06 and twice with dielectric-dependent PBE0, 6 runs (124 atoms): 102 to 258 s each on 16 vCPUs (AMD EPYC, Intel Xeon).", "melt and quench of the insulator on the channel with PET-MAD, 10 runs (289 atoms): 699 to 4,412 s each on 16 vCPUs (AMD EPYC, Intel Xeon).", "r²SCAN relaxation of the stack in our DFT code, 10 runs (289 atoms): 236 to 620 s each on 16 vCPUs (AMD EPYC, Intel Xeon)."]}